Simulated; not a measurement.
{"formula": "GaN", "space_group": "P6_3mc", "property": "the optical frequencies, with the atoms that move in each", "method": {"name": "lattice dynamics at Γ, starting from the crystal as relaxed in SCAN", "program": "VASP 6.6.1", "run_in": "SCAN", "as_run": ["VASP calculated the vibrations at Γ from displacements in SCAN, for the relaxed crystal."], "in_general": "The harmonic frequencies at the zone centre of the primitive cell are calculated in the ground state's own method and magnetic order, for a metal or an insulator. They leave out the longitudinal shift, anharmonicity and the rest of the zone, so they can't show that a crystal is stable. Against 15 or more crystals' measurements, r²SCAN's and HSE06's highest frequency was typically 2 or 3% off, more if soft. Our DFT code gives the force constants, or VASP the forces on displaced atoms, from which our own scripts take them. The scripts impose the crystal's symmetry and the acoustic sum rule, and find the modes."}, "notes": ["VASP calculated the vibrations at Γ from displacements in SCAN, for the relaxed crystal."], "structure": {"cell": {"a": 3.184, "c": 5.183}, "sites": [["Ga", "2b", "1/3", "2/3", 0], ["N", "2b", "1/3", "2/3", 0.3771]], "relaxed_in": "SCAN", "starting_structure": "a calculated one from the Materials Project"}, "values": {"lowest_optical_vibration_at_Γ_in_cm⁻¹": 143, "highest_vibration_at_Γ_without_the_longitudinal_shift_in_cm⁻¹": 689}, "notes_on_the_results": {"notes": ["Optical vibrations at Γ in cm⁻¹, each with the element that has the largest share of its kinetic energy: 143 (×2, 88% Ga), 334 (100% Ga), 522 (83% N), 552 (×2, 83% N), 561 (×2, 88% N), 689 (100% N). In a polar crystal these are the transverse frequencies.", "Each element's frequency in cm⁻¹, if one of its atoms moved in every primitive cell, all in step, with the other atoms held, as a root mean square over sites and directions: Ga 248 and N 543. That leaves out the forces between an atom and its own copies, the nearest 3.2 Å away, so an atom that moved alone could be far faster. The root mean square of all the frequencies at Γ, with the three acoustic ones as zero, is 422 cm⁻¹."]}, "run_times": {"this_calculation": ["VASP, SCAN forces in one displaced cell for Γ phonons, 4 runs (4 atoms, 486 k-points): 90 s to 6.0 min each on 16 vCPUs (AMD EPYC), summing to 14 min."]}}